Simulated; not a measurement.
{"formula": "TiVAl6", "space_group": "P4/mmm", "property": "optical response and colour of a metal", "method": {"name": "r²SCAN", "program": "dft", "known_error": "In our tests on 21 metals, its reflectance near 633 nm missed the measured one by 4 percentage points in the median, but by 19 to 28 in copper, TiN and AuAl₂, and in an earlier test by 38 in VN."}, "notes": ["The spectrum is that of independent particles, without local fields or spin–orbit coupling. The free electrons' damping isn't calculated, but taken as 0.1 eV. The transitions between bands are smeared by 0.1 eV, and their lifetimes, which would smooth peaks and dips, are left out.", "A reflectance is a flat surface's at normal incidence, and the colour is that of its mirror reflection in daylight. They and ε are means over polarisations. The film is free-standing and has that mean ε, and the sunlight is AM1.5G. The sphere is far smaller than the wavelength, and a value for a range is a mean over photon energy. The dip is the lowest clear local minimum from 390 to 750 nm, and its place is only rough.", "These are the figures of the magnetic order that is given, and can change much with that order. The plasma energy and colour can be far off if the moments are false.", "The lowest plasmon is taken as the first energy at which ε₁ rises through zero with an ε₂ under 2, or under 5 if that zero is sharp. The strongest peak of energy loss can lie far higher. Over 8 eV ε₁ often grazes zero, so the plasmon can be many eV wide, and another zero could have counted. Its energy hasn't been tested against measurement.", "The remaining notes are on the crystal's structure and ground state.", "r²SCAN can give a metal moments that are too large, or that the real one lacks, and can choose the wrong order."], "caution": "The crystal's structure or ground state is in some doubt; see the notes after the results.", "values": {"unscreened_plasma_energy_of_free_electrons_eV": 4.58, "least_unscreened_plasma_energy_over_polarisations_eV": 4.46, "polarisation_of_plasmon_and_onset": "none, as they are those of the mean ε", "lowest_plasmon_eV": 16.79, "interband_onset_eV": null, "reflectance_percent": {"450 nm": 47, "550 nm": 54, "633 nm": 52, "650 nm": 52}, "permittivity_at_633_nm": {"ε1": 3.7, "ε2": 21}, "dip_in_reflectance": {"wavelength_nm": 450, "reflectance_percent": 47}, "interband_ε2": {"0.5 eV": 67, "0.75 eV": 48, "1 eV": 31, "1.25 eV": 23, "1.5 eV": 19, "2 eV": 21, "3 eV": 18, "5 eV": 16}, "colour_CIELAB": {"L*": 78, "a*": -2, "b*": 5, "C*": 5}, "sunlight_absorbed_by_an_opaque_piece_percent": 42, "daylight_through_a_10_nm_film_percent": 22, "width_of_hyperbolic_range_eV": 0.0, "absorption_of_a_small_sphere_in_water_um2_per_um3": {"400 to 700 nm": 13, "700 to 1350 nm": 6.0}, "mean_interband_ε2_from_800_to_2500_nm": 35}, "structure": {"cell": {"a": 3.967, "c": 7.754}, "sites": [["Ti", "1a", 0, 0, 0], ["V", "1b", 0, 0, 0.5], ["Al", "1c", 0.5, 0.5, 0], ["Al", "1d", 0.5, 0.5, 0.5], ["Al", "4i", 0, 0.5, 0.2569]], "relaxed_in": "r²SCAN", "starting_structure": "a calculated one from the Alexandria database"}, "ground_state": {"method": "r²SCAN", "program": "dft", "energy_above_hull_meV_per_atom": 74, "magnetic_order": "ferromagnetic"}, "notes_on_the_results": {"notes": ["The free electrons' plasma energy is 4.58 eV (4.5 across c and 4.8 along c). The mean ε₁ first rises through zero at 1.53 eV, but with an ε₂ of 19 that is too damped to count as a plasmon. The lowest zero that is sharp, or has little loss, is the plasmon at 16.79 eV.", "The mean ε₂ of the transitions between bands is already over 1 at 0.3 eV, the lowest energy that is looked at, so no onset is given. A clear window, in which it stays under 1 just above the plasmon, is looked for only where the plasmon lies under 5 eV.", "The absorption of a small sphere of it in water has no strong, clear peak between 0.5 and 5 eV, but rises to 34 μm² per μm³ by 5 eV. The sphere's plasmon needs ε₁ near −3.5 and a small ε₂.", "From 2.26 eV to 2.48 eV, ε₁ is negative for one polarisation and positive for another, and that is the widest of several such stretches. But to count as hyperbolic it has to be larger in size than ε₂ in both, and no such range is 0.05 eV wide. Within that stretch it comes nearest at 2.32 eV, where ε is −0.33 + 20i across c and 0.85 + 16i along c.", "The remaining notes are on the crystal's structure and ground state.", "Another structure of this formula, one built by analogy with a form of TiTaAl₆, in space group P4/mmm too but with its atoms arranged differently, lies 66 meV per atom below the crystal."]}, "run_times": {"this_property": ["r²SCAN single point with independent-particle optics (8 atoms, 784 k-points, 196-point k-mesh for the optics, 72 bands, k·p interpolation between the k-points, spin-polarised): 76 s on 4 vCPUs (AMD EPYC)."]}}